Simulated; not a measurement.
{"formula": "Y3CoZn2", "space_group": "Pnma", "property": "electric field gradients and quadrupole couplings", "method": {"name": "r²SCAN", "program": "dft", "known_error": "In our tests on 74 crystals, none a known magnet or with a U, 83 quadrupole couplings lay typically 10% from the measured ones, but small ones can be far off, and in four salts with nearly degenerate d orbitals Fe's Mössbauer splittings were mostly 1.6 to 3 times too large."}, "notes": ["The gradients are for atoms at rest. Vzz is the tensor's principal value of largest size. A coupling is the size of eQVzz/h, for the isotope's tabulated quadrupole moment Q (Stone, IAEA, INDC(NDS)-0833, 2021). A site's number counts its element's sites in the structure's order.", "The gradients are those of the magnetic state, whose order, uneven filling of the orbitals or slight distortion can give a site a gradient or an asymmetry that the structure's symmetry forbids. Where it makes a site's atoms differ, the largest is given. An NQR line leaves out the hyperfine field of that order, which would split it.", "The remaining notes are on the crystal's structure and ground state.", "r²SCAN puts the magnetic metals Cr, Fe and Co too low in energy beside many of their compounds, so one that has been made can seem unstable, most of all where that element is among its competing phases.", "A non-collinear magnetic order, of which none was calculated, may be lower.", "r²SCAN can give a metal moments that are too large, or that the real one lacks, and can choose the wrong order."], "caution": "Some of these results are doubtful; see the notes after them.", "structure": {"cell": {"a": 12.435, "b": 4.933, "c": 8.58}, "sites": [["Y", "4c", 0.0843, 0.25, 0.0916], ["Y", "4c", 0.2506, 0.25, 0.7514], ["Y", "4c", 0.4146, 0.25, 0.0762], ["Co", "4c", 0.1501, 0.25, 0.4147], ["Zn", "4c", 0.3433, 0.25, 0.4173], ["Zn", "4c", 0.501, 0.25, 0.7537]], "relaxed_in": "r²SCAN", "starting_structure": "a calculated one from the Alexandria database"}, "values": {"sites": {"Y1": {"Vzz_1e21_V_per_m2": 2.97, "asymmetry": 0.81}, "Y2": {"Vzz_1e21_V_per_m2": -1.86, "asymmetry": 0.43}, "Y3": {"Vzz_1e21_V_per_m2": 1.68, "asymmetry": 0.96}, "Co": {"Vzz_1e21_V_per_m2": -1.03, "asymmetry": 0.21, "Vzz_axis": "along a (towards a neighbouring Zn)", "isotope": "59Co", "quadrupole_coupling_size_MHz": 10.5, "highest_NQR_line_MHz": 2.23}, "Zn1": {"Vzz_1e21_V_per_m2": -1.94, "asymmetry": 0.14, "isotope": "67Zn", "quadrupole_coupling_size_MHz": 5.72, "highest_NQR_line_MHz": 1.71}, "Zn2": {"Vzz_1e21_V_per_m2": -0.29, "asymmetry": 0.18, "isotope": "67Zn", "quadrupole_coupling_size_MHz": 0.853, "highest_NQR_line_MHz": 0.254}}}, "ground_state": {"method": "r²SCAN", "program": "dft", "energy_above_hull_meV_per_atom": 29, "magnetic_order": "antiferromagnetic"}, "notes_on_the_results": {"notes": ["By Löwdin's projections, Co's d orbitals hold 7.83 electrons, and dxy + dx²−y² − (dxz + dyz)/2 − dz² is 0.00, with z along the axis of Vzz. These counts move charge from anions to cations, so they compare only between sites with like neighbours, and to about 0.03 electron. A positive imbalance makes Vzz more positive, but uneven p orbitals, which aren't counted, often outweigh it.", "At Y1, Y2, Y3, Zn1 and Zn2, a coarser mesh of k-points may change the gradient by up to a quarter, or by 0.04 × 10²¹ V/m² where it is small.", "Where the asymmetry is near 1, Vzz's sign and axis say little.", "The remaining notes are on the crystal's structure and ground state.", "The crystal's relaxation moved far from the starting structure."]}, "run_times": {"this_property": ["r²SCAN single point with electric field gradients, 2 runs (24 atoms, spin-polarised): 4.1 min (168 k-points) and 8.6 min (384 k-points) on 16 vCPUs (Intel Xeon).", "r²SCAN single point (24 atoms, 168 k-points, spin-polarised): 4.8 min on 16 vCPUs (Intel Xeon).", "Together these used 4.7 vCPU-hours."]}}